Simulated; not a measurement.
{"formula": "BaWO4", "space_group": "P2_1/m", "property": "lattice thermal conductivity", "of": {"temperature_K": 300}, "method": {"name": "harmonic phonons by finite displacements in r²SCAN", "program": "Our DFT code for the forces and phonopy 4.13 for the interpolation, with our own scripts for the force constants and sums", "known_error": "In our tests of r²SCAN, 11 of 136 crystals with a measured structure had an imaginary mode, and in 7 crystals whose lowest mode was at 20i to 73i cm⁻¹, VASP's lay within 9 cm⁻¹ of it."}, "notes": ["The values leave out spin–orbit coupling.", "The remaining notes are on the crystal's structure and ground state.", "The gap in r²SCAN is typically 20 to 30% too narrow, by our tests."], "caution": "Some of these results are doubtful; see the notes after them.", "structure": {"cell": {"a": 4.336, "b": 5.689, "c": 7.541, "beta": 105.26}, "sites": [["Ba", "2e", 0.3186, 0.25, 0.6908], ["W", "2e", 0.1696, 0.25, 0.1836], ["O", "2a", 0, 0, 0], ["O", "2e", 0.5718, 0.25, 0.167], ["O", "4f", 0.1888, 0.0237, 0.3563]], "relaxed_in": "r²SCAN", "starting_structure": "a calculated one from the Materials Project"}, "values": {"conductivity_W_per_m_K": null}, "ground_state": {"method": "r²SCAN", "program": "our DFT code", "energy_above_hull_meV_per_atom": 85, "magnetic_order": "none"}, "notes_on_the_results": {"notes": ["No conductivity was calculated, since the Boltzmann equation needs every phonon to be real.", "There are imaginary modes at 4 of the 8 wavevectors that were calculated. The lowest calculated mode is 63i cm⁻¹ at Γ. It has 88% of its kinetic energy on O and 11% on Ba. O moves furthest. So the crystal would distort at 0 K, unless zero-point motion prevents it. Heat can make such a structure stable, which harmonic phonons can't show.", "The remaining notes are on the crystal's structure and ground state.", "The crystal lies 85 meV per atom above another structure of this formula, one from the Materials Project in space group I4_1/a."]}, "run_times": {"this_property": ["Our DFT code, r²SCAN single point, 25 runs (12 atoms, 96 k-points): 19 to 40 s each on 4 vCPUs (Intel Xeon), summing to 13 min.", "Our DFT code, r²SCAN single point, 72 runs (24 atoms, 48 k-points): 9 to 27 s each on 16 vCPUs (Intel Xeon), summing to 20 min.", "Our DFT code, r²SCAN DFPT permittivity and Born charges with their ground state (12 atoms, 90 k-points, further k-points of its own for the field's response): 15 s on 16 vCPUs (Intel Xeon).", "phonopy, phonon spectrum and thermal properties from given force constants (12 atoms): 7 s on 4 vCPUs (Intel Xeon).", "phonopy, phonon density of states from given force constants (12 atoms): 3 s on 4 vCPUs (Intel Xeon).", "Together these used 6.2 vCPU-hours."]}}